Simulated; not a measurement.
{"formula": "AgPd5Se8", "space_group": "F-43m", "property": "orbital make-up of the electronic states", "method": {"name": "r²SCAN, with Löwdin's projections of the states", "program": "our DFT code", "known_error": "In our tests on 61 crystals, our DFT code and VASP agreed within 0.05 eV on a centre and 1 point on a share nine times in ten, but another choice of orbitals often changes a share by 10 to 60% of itself, and typically moves a centre by 0.1 eV, or by 0.3 for an early metal's d and 0.7 for a metal's p."}, "notes": ["Our DFT code projects the states on free atoms' orbitals, made orthogonal by Löwdin's method, and our own script averages over energy, so counts and shares are approximate.", "A shell's centre is the mean energy of the middle 80% of its filled states, over all its element's atoms, and its marks are the means around their 10% and 90% points. Its count includes its share of the bonds, so a formally empty shell has one too.", "Energies are from the Fermi level, and states are counted down to −12 eV, or −17 for Se 4p. A shell may have gaps between its marks, so its centre is a mean and needn't be a level. Weight in a distant band can pull a mark far out, and the centre too.", "Densities of states are of both spins, and are converged to about 5%, except beside narrow peaks and in dips. Those at the Fermi level are averaged over about 0.1 eV, so beside a steep edge they take in its tail.", "The rest of the states lies in shells that aren't named, such as most elements' outer s, or in no orbital, as between the atoms. Most metals' empty p shells aren't projected on, so their neighbours' counts and shares take in part of that weight.", "These states are calculated without spin–orbit coupling, which would split Se 4p."], "values": {"filled_shells": {"Ag 4d": {"electrons_per_atom": 9.7, "centre_eV": -4.46, "lower_mark_eV": -5.7, "upper_mark_eV": -2.7}, "Pd 4d": {"electrons_per_atom": 8.8, "centre_eV": -3.76, "lower_mark_eV": -5.7, "upper_mark_eV": -1.8}, "Se 4p": {"electrons_per_atom": 4.4, "centre_eV": -3.77, "lower_mark_eV": -6.0, "upper_mark_eV": -1.0}}, "states_at_the_fermi_level_per_eV_per_atom": 0.45, "mean_states_per_eV_per_atom_in_ranges_from_the_fermi_level": {"−1.5 to 0 eV": 0.43, "−0.3 to 0 eV": 0.36, "0 to 0.3 eV": 0.53, "0 to 1.5 eV": 0.71}, "shares_at_the_fermi_level_percent": {"Se 4p": 53, "Pd 4d": 34, "Ag 4d": 1, "the rest": 12}, "states_at_the_fermi_level_per_eV_per_atom_of_its_element": {"Ag 4d": 0.089, "Pd 4d": 0.43, "Se 4p": 0.42}}, "structure": {"cell": {"a": 10.647}, "sites": [["Ag", "4a", 0, 0, 0], ["Pd", "4c", 0.25, 0.25, 0.25], ["Pd", "16e", 0.6242, 0.6242, 0.6242], ["Se", "16e", 0.386, 0.386, 0.386], ["Se", "16e", 0.861, 0.861, 0.861]], "relaxed_in": "r²SCAN", "starting_structure": "a calculated one from the Alexandria database"}, "ground_state": {"method": "r²SCAN", "program": "our DFT code", "energy_above_hull_meV_per_atom": 39, "magnetic_order": "none"}, "notes_on_the_results": {"notes": ["Within 1.5 eV of the Fermi level the density of states, per eV and atom and averaged over about 0.1 eV, is highest (0.86) at +1.00 eV. It stays above half of that from −0.03 to +1.48 eV. Within 1.5 eV of the Fermi level it is lowest (0.33) at −0.30 eV."]}, "run_times": {"this_property": ["Our DFT code, r²SCAN single point with density of states (14 atoms, 6×6×6 k-mesh, 11×11×11 k-mesh for the density of states): 34 s on 16 vCPUs (Intel Xeon)."]}}